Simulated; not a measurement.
{"formula": "Ti2MnCo3", "space_group": "P-3m1", "property": "electric field gradients and quadrupole couplings", "method": {"name": "r²SCAN", "program": "our DFT code", "known_error": "In our tests on 74 crystals, none a known magnet or with a U, 83 quadrupole couplings lay typically 10% from the measured ones, but small ones can be far off, and in four salts with nearly degenerate d orbitals Fe's Mössbauer splittings were mostly 1.6 to 3 times too large."}, "notes": ["The gradients are for atoms at rest. Vzz is the tensor's principal value of largest size. A coupling is the size of eQVzz/h, for the isotope's tabulated quadrupole moment Q (Stone, IAEA, INDC(NDS)-0833, 2021). A site's number counts its element's sites in the structure's order.", "The gradients are those of the magnetic state, whose order, uneven filling of the orbitals or slight distortion can give a site a gradient or an asymmetry that the structure's symmetry forbids. Where it makes a site's atoms differ, the largest is given. An NQR line leaves out the hyperfine field of that order, which would split it.", "The remaining notes are on the crystal's structure and ground state.", "r²SCAN can give a metal moments that are too large, or that the real one lacks, and can choose the wrong order."], "caution": "Some of these results are doubtful; see the notes after them.", "values": {"sites": {"Ti1": {"Vzz_1e21_V_per_m2": 0.5, "asymmetry": 0.0, "isotope": "49Ti", "quadrupole_coupling_size_MHz": 2.97, "highest_NQR_line_MHz": 0.637}, "Ti2": {"Vzz_1e21_V_per_m2": 1.19, "asymmetry": 0.0, "isotope": "49Ti", "quadrupole_coupling_size_MHz": 7.12, "highest_NQR_line_MHz": 1.53}, "Ti3": {"Vzz_1e21_V_per_m2": -0.24, "asymmetry": 0.0, "isotope": "49Ti", "quadrupole_coupling_size_MHz": 1.46, "highest_NQR_line_MHz": 0.312}, "Mn": {"Vzz_1e21_V_per_m2": 0.11, "asymmetry": 0.0, "isotope": "55Mn", "quadrupole_coupling_size_MHz": 0.845, "highest_NQR_line_MHz": 0.254}, "Co1": {"Vzz_1e21_V_per_m2": 1.93, "asymmetry": 0.0, "Vzz_axis": "along c (towards a neighbouring Ti)", "isotope": "59Co", "quadrupole_coupling_size_MHz": 19.6, "highest_NQR_line_MHz": 4.19}, "Co2": {"Vzz_1e21_V_per_m2": 0.45, "asymmetry": 0.0, "Vzz_axis": "along c (along its bonds to Mn and Ti)", "isotope": "59Co", "quadrupole_coupling_size_MHz": 4.61, "highest_NQR_line_MHz": 0.987}, "Co3": {"Vzz_1e21_V_per_m2": -1.27, "asymmetry": 0.0, "Vzz_axis": "along c (along its bonds to Mn and Ti)", "isotope": "59Co", "quadrupole_coupling_size_MHz": 12.9, "highest_NQR_line_MHz": 2.77}}}, "structure": {"cell": {"a": 4.171, "c": 10.197}, "sites": [["Ti", "1a", 0, 0, 0], ["Ti", "1b", 0, 0, 0.5], ["Ti", "2d", "1/3", "2/3", 0.1746], ["Mn", "2d", "1/3", "2/3", 0.6658], ["Co", "2c", 0, 0, 0.2492], ["Co", "2d", "1/3", "2/3", 0.4184], ["Co", "2d", "1/3", "2/3", 0.9185]], "relaxed_in": "r²SCAN", "starting_structure": "a guess, made by putting other elements into another crystal's structure, and relaxing or resizing it with learned potentials"}, "ground_state": {"method": "r²SCAN", "program": "our DFT code", "energy_above_hull_meV_per_atom": 0, "magnetic_order": "ferrimagnetic"}, "repeats": [{"of": "a calculation of field gradients", "report": ["Electric field gradients at Co, by VASP in r²SCAN, for the crystal at rest. Vzz is the tensor's principal value of largest size, in 10²¹ V/m², and η its asymmetry. C_Q is the size of eQVzz/h, for ⁵⁹Co, which has spin 7/2 and Q = +420 mb. Every atom is held where it was in our DFT code's calculation of the field gradients.", "Co1: Vzz = +1.87 along c (towards a neighbouring Ti) and η = 0, so ⁵⁹Co has C_Q = 19.0 MHz and its highest NQR line at 4.06 MHz.", "Co2: Vzz = +0.39 along c (along its bonds to Mn and Ti) and η = 0, so ⁵⁹Co has C_Q = 3.94 MHz and its highest NQR line at 0.845 MHz.", "Co3: Vzz = −1.19 along c (along its bonds to Mn and Ti) and η = 0, so ⁵⁹Co has C_Q = 12.0 MHz and its highest NQR line at 2.58 MHz.", "Of these sites Co1 counts, since its gradient is the largest.", "Vzz at other sites: Ti1 +0.45, Ti2 +1.21, Ti3 −0.26, Mn +0.10.", "In our tests in r²SCAN, gradients of over 10²¹ V/m² differed between the two codes by 2.5% in the median, and by 14% or more at one site in ten.", "The number of sites follows from the structure, which the repeat holds, so it isn't checked."]}], "notes_on_the_results": {"notes": ["By Löwdin's projections, Co1's d orbitals hold 7.84 electrons, and dxy + dx²−y² − (dxz + dyz)/2 − dz² is +0.02, with z along the axis of Vzz; Co2's d orbitals hold 7.84 electrons, and dxy + dx²−y² − (dxz + dyz)/2 − dz² is +0.01, with z along the axis of Vzz; Co3's d orbitals hold 7.81 electrons, and dxy + dx²−y² − (dxz + dyz)/2 − dz² is −0.02, with z along the axis of Vzz. These counts move charge from anions to cations, so they compare only between sites with like neighbours, and to about 0.03 electron. A positive imbalance makes Vzz more positive, but uneven p orbitals, which aren't counted, often outweigh it.", "At Ti1, Ti2, Ti3 and Mn, a coarser mesh of k-points may change the gradient by up to a quarter, or by 0.04 × 10²¹ V/m² where it is small."]}, "run_times": {"this_property": ["Our DFT code, r²SCAN single point with electric field gradients, 2 runs (12 atoms, spin-polarised): 29 s (576 k-points) and 48 s (1,125 k-points) on 16 vCPUs (AMD EPYC).", "Our DFT code, r²SCAN single point (12 atoms, 576 k-points, spin-polarised): 39 s on 16 vCPUs (AMD EPYC).", "Together these used 31 vCPU-minutes."]}}